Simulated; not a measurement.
{"formula": "HgBeTe2", "space_group": "I-42d", "property": "point defect", "of": {"defect": "Te on Hg's site"}, "method": {"name": "HSE06 supercell at one k-point, with the atoms held where r²SCAN+rVV10 left them after a search in PBEsol, and corrected for its size", "program": "VASP 6.6.1, with our DFT code for the band gap and the permittivities, and pydefect 0.10.1 for the correction", "known_error": "This sort of defect wasn't checked systematically, but donors' levels deeper than 0.1 eV were 0.3 eV from measured ones on average, and anion vacancies' 0.5 eV."}, "notes": ["Charges from +4 to −2 were calculated, in a supercell of 48 atoms whose images lie 11.3 Å apart. There, at one mean-value k-point, away from Γ, VASP relaxed 24 defect structures with PBEsol, and then, with r²SCAN+rVV10, the best at each charge that the defect held. A relaxation stops, often at its first step in the second functional, once it is predicted to gain under 4 meV more in the first or 8 meV in the second, and that gain is counted. One that runs out of steps may have up to 50 meV left. The size correction (after Kumagai and Oba) uses a static permittivity of 14.5 to 15.0 by axis.", "Only the nearest neighbours are listed, so longer bonds may be left out.", "The remaining notes are on the crystal's structure and ground state.", "The gap in r²SCAN+rVV10 is typically 20 to 30% too narrow, by our tests.", "With spin–orbit coupling a gap in r²SCAN+rVV10 is usually too narrow, so it needn't be nearer the real one than the gap without."], "caution": "Some of these results are doubtful; see the notes after them.", "values": {"host_band_gap_eV": 1.91, "stable_charges": [2, 1, 0, -1, -2], "transition_levels": [{"charges": "+2/+1", "above_valence_band_eV": 0.08, "below_conduction_band_eV": 1.82}, {"charges": "+1/0", "above_valence_band_eV": 0.36, "below_conduction_band_eV": 1.55}, {"charges": "0/-1", "above_valence_band_eV": 1.43, "below_conduction_band_eV": 0.47}, {"charges": "-1/-2", "above_valence_band_eV": 1.47, "below_conduction_band_eV": 0.44}]}, "structure": {"cell": {"a": 6.127, "c": 11.804}, "sites": [["Hg", "4a", 0, 0, 0], ["Be", "4b", 0, 0, 0.5], ["Te", "8d", 0.3021, 0.25, 0.125]], "relaxed_in": "r²SCAN+rVV10", "starting_structure": "a calculated one from the Alexandria database"}, "ground_state": {"method": "r²SCAN+rVV10", "program": "our DFT code", "energy_above_hull_meV_per_atom": 13, "magnetic_order": "none"}, "notes_on_the_results": {"notes": ["VASP then ran HSE06 on five of the defect's structures and on the perfect cell, with the atoms held. Those are the states that were stable in r²SCAN or might become so, and the hybrid hasn't tested any other charge. The valence-band top is the perfect cell's highest level, moved by r²SCAN's step from its k-point to the true top, and the gap of 1.9 eV is HSE06's by our DFT code. These values leave out spin–orbit coupling, which narrows the ground state's gap by 0.27 eV.", "As the Fermi level rises through the gap, the defect's charge goes from +2 to +1, then 0, then −1, then −2. (+2/+1) lies 0.08 eV above the valence-band top and 1.82 eV below the conduction-band bottom. (+1/0) lies 0.36 eV above the valence-band top and 1.55 eV below the conduction-band bottom. (0/−1) lies 1.43 eV above the valence-band top and 0.47 eV below the conduction-band bottom. (−1/−2) lies 1.47 eV above the valence-band top and 0.44 eV below the conduction-band bottom.", "Counting from the valence-band top, the study from r²SCAN+rVV10's energies, in the same gap, has (+2/+1) at 0.09 eV; (+1/0) at 0.44 eV; (0/−1) at 1.33 eV; (−1/−2) at 1.42 eV.", "At a charge of +2, it has 4 Te at 2.95 to 3.01 Å, where Hg had 4 Te at 2.82 Å. At a charge of +1, with one unpaired electron and 84% of the atoms' spin on two Te, it has 4 Te at 2.88 to 3.35 Å, where Hg had 4 Te at 2.82 Å, and lies 0.6 Å off the site. At a charge of 0, it has 3 Te at 2.81 to 2.96 Å, where Hg had 4 Te at 2.82 Å (of which 1 Te is now 3.61 Å away), and lies 0.9 Å off the site. At a charge of −1, with one unpaired electron and 79% of the atoms' spin on two Te, it has 3 Te at 2.88 to 3.24 Å and 1 Hg at 3.48 Å, where Hg had 4 Te at 2.82 Å (of which 1 Te is now 3.60 Å away), and lies 1.1 Å off the site. At a charge of −2, it has 2 Te at 2.72 to 3.17 Å and 1 Hg at 2.82 Å, where Hg had 4 Te at 2.82 Å (of which 2 Te are now 3.49 to 3.69 Å away), and lies 1.4 Å off the site, and one Te atom has moved 1.0 Å away from the defect's site.", "That near the valence-band top, and at so high a charge, (+2/+1) may not lie in the gap at all, given the error of the correction for the cell's size.", "The charge −1 is stable by only 0.02 eV, which is within this method's error, so it may not be stable at all."]}, "run_times": {"this_property": ["Our DFT code, r²SCAN single point, 2 runs (8 atoms): 9 s (75 k-points) and 15 s (200 k-points) on 4 vCPUs (AMD EPYC).", "Our DFT code, r²SCAN single point with band energies, 3 runs (8 atoms): from 8 s (5×5×5 k-mesh, bands at 4 k-points) to 14 s (75 k-points, bands at 19 k-points) on 4 vCPUs (AMD EPYC), summing to 36 s.", "Our DFT code, HSE06 single point with band energies (8 atoms, 75 k-points, bands at 3 k-points): 49 s on 16 vCPUs (AMD EPYC).", "Our DFT code, r²SCAN DFPT Γ-point phonons, permittivity and Born charges with their ground state (8 atoms, 5×5×5 k-mesh, 7×7×7 k-mesh for the density and further k-points of its own for the field's response): 84 s on 16 vCPUs (AMD EPYC).", "pydefect, finite-size charge corrections, 27 runs: 2 to 4 s each on 4 vCPUs, summing to 59 s.", "Its runs, timed or not, include those on the perfect crystal, and the semilocal search for the defect's structures."]}}